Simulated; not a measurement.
{"formula": "Cd4BeTe5", "space_group": "I-4", "property": "large polarons", "method": {"name": "r²SCAN+rVV10, by Fröhlich's model and Feynman's solution of it, from the band masses, the Born charges and the vibrations at Γ, with the response to a field in r²SCAN", "program": "dft", "known_error": "In our tests on six simple semiconductors and halides, the electrons' coupling lay within 20% of the value that follows from measurements in five (listed by Devreese, arXiv:cond-mat/0004497) and was half of it in CuCl (whose measured phonon we took from memory), and holes, edges of d or f bands and compounds of Pb, Bi or Po weren't tested."}, "notes": ["Spin–orbit coupling is left out. Where an edge is made of the levels of Te, other than s levels, it can change that carrier's mass severalfold, and the other values change with the mass.", "Masses are in electron masses, at the polar phonons' energy from each band edge, and α is the Fröhlich coupling. The model leaves out short-range forces, which can trap a carrier whatever its α.", "The remaining notes are on the crystal's structure and ground state.", "The gap in r²SCAN+rVV10 is typically 20 to 30% too narrow, by our tests.", "With spin–orbit coupling a gap in r²SCAN+rVV10 is usually too narrow, so it needn't be nearer the real one than the gap without."], "structure": {"cell": {"a": 9.977, "c": 6.362}, "sites": [["Cd", "8g", 0.1027, 0.2914, 0.4993], ["Be", "2a", 0, 0, 0], ["Te", "2c", 0, 0.5, 0.25], ["Te", "8g", 0.0872, 0.817, 0.7801]], "relaxed_in": "r²SCAN+rVV10", "starting_structure": "a calculated one, made by putting other elements into a structure from the Materials Project or the Crystallography Open Database and relaxing it with the learned potential PET-OMat"}, "values": {"electron_frohlich_coupling": 0.33, "electron_polaron_binding_meV": 7.1, "electron_polaron_mass_m_e": 0.13, "hole_frohlich_coupling": 0.694, "hole_polaron_binding_meV": 15, "hole_polaron_mass_m_e": 0.63, "mean_longitudinal_polar_phonon_meV": 22}, "ground_state": {"method": "r²SCAN+rVV10", "program": "dft", "energy_above_hull_meV_per_atom": 11, "magnetic_order": "none"}, "notes_on_the_results": {"notes": ["ε∞ is 7.47 and ε₀ is 10.4, and 1/ε∞ − 1/ε₀, as a mean over directions, is 0.0375. The longitudinal polar modes that screen most lie between 15 and 52 meV. One mean stands for them only roughly.", "Electrons, at Γ: the conductivity mass is 0.12, and α uses ⟨√m⟩² = 0.12. Summed over the polar modes, α is 0.33, and with a mean phonon of 22 meV the length √(ħ/2mω) is 38.9 Å. The polaron is bound by 7.1 meV, and its mass is 0.13.", "Holes, at Γ: the conductivity mass is 0.55, and α uses ⟨√m⟩² = 0.52, over 3 bands. Summed over the polar modes, α is 0.69, and with a mean phonon of 22 meV the length √(ħ/2mω) is 18.5 Å. The polaron is bound by 15.1 meV, and its mass is 0.63. By direction and band, the masses run from about 0.12 to 2.9 or more, so one mass stands for them only roughly.", "Each band within 0.12 eV of an edge is calculated out to 0.4 Å⁻¹ from it, and interpolated smoothly between the calculated directions. The conductivity mass is from the carriers' mean squared speed in those bands, by Boltzmann's weights. Their kT is set to two fifths of the phonons' energy, so that a parabolic band's current would be carried at that energy.", "For the coupling and the range of masses, a band is taken as a parabola in each direction, which understates α and the polaron's mass where it flattens further out. Where it doesn't reach the phonons' energy, the parabola is fitted where it comes nearest to that, and is rough. In the coupling, a split-off band counts by its Boltzmann factor at 300 K, or is left out if it's over 0.04 eV away and flat in some direction. A polaron's mass is the conductivity mass times the factor that Feynman's whole solution gives for the ellipsoid that best fits its band."]}, "run_times": {"this_property": ["r²SCAN+rVV10 finite-difference Γ-point phonons with their ground state (10 atoms, 45 k-points): 2.9 min on 4 vCPUs (AMD EPYC 9R45).", "r²SCAN DFPT permittivity and Born charges with their ground state (10 atoms, 45 k-points, 6×6×6 k-mesh for the density and further k-points of its own for the field's response): 5.7 min on 4 vCPUs (Intel Xeon 6975P-C).", "r²SCAN+rVV10 single point with band energies (10 atoms, 32 k-points, bands at 49 k-points): 12 s on 16 vCPUs (AMD EPYC).", "r²SCAN+rVV10 single point with band energies (10 atoms, 32 k-points, bands at 169 k-points): 93 s on 4 vCPUs (Intel Xeon).", "Together these used 44 vCPU-minutes."]}}